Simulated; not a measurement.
{"formula": "BaLaAgSe2S", "space_group": "Cmcm", "property": "point defect", "of": {"defect": "S vacancy"}, "method": {"name": "DD-RSH-CAM supercell at one k-point, with the atoms held where r²SCAN+rVV10 left them after a search in PBEsol, and corrected for its size", "program": "VASP 6.6.1, with our DFT code for the band gap and the permittivities, and pydefect 0.10.1 for the correction", "known_error": "Seven anion vacancies' levels were 0.2 eV from measured ones on average."}, "notes": ["Charges from +2 to 0 were calculated, in a supercell of 48 atoms whose images lie 9.6 Å apart. There, at one mean-value k-point, away from Γ, VASP relaxed six defect structures with PBEsol, and then, with r²SCAN+rVV10, the best at each charge that the defect held. A relaxation stops, often at its first step in the second functional, once it is predicted to gain under 4 meV more in the first or 8 meV in the second, and that gain is counted. One that runs out of steps may have up to 50 meV left. The size correction (after Kumagai and Oba) uses a static permittivity of 12.4 to 15.5 by axis.", "The remaining notes are on the crystal's structure and ground state.", "r²SCAN+rVV10 puts Cu's and Ag's filled d levels too high, so such a compound's gap is typically 0.6 to 1.1 eV too narrow, and can close."], "caution": "Some of these results are doubtful; see the notes after them.", "values": {"host_band_gap_eV": 2.61, "stable_charges": [2, 1, 0], "further_charges_may_be_stable": true, "transition_levels": [{"charges": "+2/+1", "above_valence_band_eV": 1.28, "below_conduction_band_eV": 1.33}, {"charges": "+1/0", "above_valence_band_eV": 1.37, "below_conduction_band_eV": 1.24}]}, "structure": {"cell": {"a": 4.343, "b": 14.02, "c": 10.804}, "sites": [["Ag", "4c", 0, 0.4732, 0.25], ["Ba", "4c", 0, 0.7399, 0.25], ["La", "4a", 0, 0, 0], ["Se", "8f", 0, 0.3567, 0.0588], ["S", "4c", 0, 0.0755, 0.25]], "relaxed_in": "r²SCAN+rVV10", "starting_structure": "a calculated one from the Open Quantum Materials Database"}, "ground_state": {"method": "r²SCAN+rVV10", "program": "our DFT code", "energy_above_hull_meV_per_atom": 0, "magnetic_order": "none"}, "notes_on_the_results": {"notes": ["VASP then ran DD-RSH-CAM on three of the defect's structures and on the perfect cell, with the atoms held. Those are the states that were stable in r²SCAN or might become so, and the hybrid hasn't tested any other charge. The valence-band top is the perfect cell's highest level, moved by r²SCAN's step from its k-point to the true top, and the gap of 2.6 eV is DD-RSH-CAM's by our DFT code. DD-RSH-CAM's share of exact exchange falls from 100% at short range to 16% at long range, which is the inverse of the crystal's electronic permittivity, and is half way between at 0.4 Å.", "As the Fermi level rises through the gap, the defect's charge goes from +2 to +1, then 0. (+2/+1) lies 1.28 eV above the valence-band top and 1.33 eV below the conduction-band bottom. (+1/0) lies 1.37 eV above the valence-band top and 1.24 eV below the conduction-band bottom. No negative state was found to be stable in the gap.", "Counting from the valence-band top, the study from r²SCAN+rVV10's energies, in HSE06's gap of 2.3 eV, has (+2/0) at 0.95 eV. That puts (+2/0) 1.36 eV below HSE06's conduction-band bottom.", "At a charge of +2, its 2 nearest Ag (at first 2.60 Å away) move about 0.35 Å outwards, its 2 nearest La (at first 2.90 Å away) move about 0.2 Å outwards, and its 2 nearest Ba (at first 3.17 Å away) move about 0.1 Å outwards. At a charge of +1, with one unpaired electron and 54% of the atoms' spin on two Ag and two La, its 2 nearest Ag (at first 2.60 Å away) move by under 0.05 Å on average, its 2 nearest La (at first 2.90 Å away) move about 0.05 Å outwards, and its 2 nearest Ba (at first 3.17 Å away) move about 0.05 Å outwards. At a charge of 0, its 2 nearest Ag (at first 2.60 Å away) move about 0.7 Å inwards, its 2 nearest La (at first 2.90 Å away) move about 0.15 Å outwards, and its 2 nearest Ba (at first 3.17 Å away) move by under 0.05 Å on average.", "Much of the conduction-band bottom lies on La, whose 4f levels r²SCAN+rVV10 misplaces, so the defect's levels are less sure than usual. No run was made at a negative charge, since the search stops where PBEsol shows no level of the defect's own for more electrons, so such a state isn't ruled out.", "The charge +1 is stable by only 0.05 eV, which is within this method's error, so it may not be stable at all."]}, "run_times": {"this_property": ["Our DFT code, r²SCAN DFPT permittivity and Born charges with their ground state (12 atoms, 48 k-points, further k-points of its own for the field's response): 38 s on 16 vCPUs (AMD EPYC).", "Our DFT code, RPA@r²SCAN dielectric matrix at one q-point with its ground state (12 atoms, 3 k-points, 1,372 empty bands, 150 eV screening cutoff): 59 s on 16 vCPUs (Intel Xeon).", "Our DFT code, DD-RSH-CAM single point (12 atoms, 48 k-points): 2.3 min on 16 vCPUs (AMD EPYC).", "Our DFT code, DD-RSH-CAM's screened stand-in single point with band energies (12 atoms, 48 k-points, bands at 2 k-points): 2.0 min on 16 vCPUs (AMD EPYC).", "Our DFT code, r²SCAN single point, 2 runs (12 atoms): 12 s (48 k-points) and 18 s (144 k-points) on 4 vCPUs (AMD EPYC).", "Our DFT code, r²SCAN single point with band energies (12 atoms, 48 k-points, bands at 52 k-points): 10 s on 16 vCPUs (AMD EPYC).", "Our DFT code, r²SCAN single point with band energies, 2 runs (12 atoms, 48 k-points): 13 s (bands at 16 k-points) and 14 s (bands at 8 k-points) on 4 vCPUs (AMD EPYC).", "Our DFT code, HSE06 single point with band energies (12 atoms, 48 k-points, bands at 2 k-points): 4.6 min on 16 vCPUs (Intel Xeon).", "Our DFT code, r²SCAN single point with band energies (12 atoms, 81 k-points, bands at 4 k-points): 21 s on 4 vCPUs (Intel Xeon).", "Our DFT code, r²SCAN DFPT Γ-point phonons, permittivity and Born charges with their ground state (12 atoms, 48 k-points, further k-points of its own for the field's response): 55 s on 16 vCPUs (AMD EPYC).", "pydefect, finite-size charge corrections, 8 runs: 2 to 6 s each on 4 vCPUs, summing to 24 s.", "Its runs, timed or not, include those on the perfect crystal, and the semilocal search for the defect's structures."]}}